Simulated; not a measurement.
{"material": "amorphous Sb₅₄Se₄₆", "family": "selector and phase-change alloys", "design": {"base": "Sb", "second": "Se", "second_percent": 46, "third": null, "third_percent": 0, "fourth": null, "fourth_percent": 0}, "nominal_atomic_percent": {"Sb": 54.0, "Se": 46.0}, "method": "One cell of this glass, which learned potentials quenched from the melt and DFT then relaxed. One cell's values scatter about the glass's. The melts were cooled under a load, which was chosen to bring six trial glasses near their measured densities. So fast a quench leaves more disorder than a real glass has, and the composition may really crystallise or unmix. VASP then calculated the cells in r²SCAN+rVV10 at one k-point, without spin. A cell counts as relaxed if no force is over 0.15 eV/Å. A learned potential proposes how the ions follow a strain or a field, and directions in which it slides are pinned. That can leave one cell's modulus a fifth too high. The moduli are Voigt's averages, an upper bound. Neighbours are counted within 0.4 Å of the sum of their covalent radii but not across four-membered rings, and their means are over the atoms. The mean bond length averages each kind of bond's median. The formation energy is from the elements' crystals and molecules, whose runs had their own cutoff and k-meshes, with no correction. The electrons' responses are plain r²SCAN's. The spectrum is of independent electrons on a finer mesh, with the empty bands raised by HSE06's shift. Tauc's line is fitted where α is 100,000 to 400,000 per cm. The index is at 1550 nm, from that spectrum alone. The index leaves out the defects' absorption, below the Tauc gap or under 0.25 eV in r²SCAN. A nearly gapless cell's index can be a fifth from the others'.", "check_against_measurements": {"summary": "Against measurements on chalcogenide films and glasses, this method's mean error, and its root-mean-square error in a change, were: density 3% low and 4% (32 cases, and 1 with no value); Young's modulus 14% low and 20% (32 cases); index 7% high and 11% (18 cases); dielectric constant κ 4% high and 24% (8 cases, and 2 with no value); Tauc gap 22% low and 29% (27 cases). Over amorphous materials of all sorts, they were 1% high and 2% for 50 bond lengths, and 1% high and 13% for 53 coordination numbers. Between like materials the Tauc gap did no better than predicting no change. There were too few cases to judge dielectric constant κ. No formation energy or thermal conductivity was compared.", "properties": {"density": {"bar": "met", "least_change_taken_as_resolved": "10%"}, "Young's modulus": {"bar": "missed, with an error in a change of 20%, against a bar of 13% and 44% for predicting no change", "least_change_taken_as_resolved": "22%"}, "refractive index": {"bar": "missed, with an error in a change of 11%, against a bar of 3.5% and 22% for predicting no change", "least_change_taken_as_resolved": "13%"}, "mean bond length": {"bar": "missed, with an error in a change of 2.7% among films, against a bar of 2% and 22% for predicting no change", "least_change_taken_as_resolved": "4%"}, "mean coordination number": {"bar": "missed, with an error in a change of 13% (15% among films), against a bar of 10% and 69% for predicting no change", "least_change_taken_as_resolved": "17%"}}, "failed": {"Tauc gap, between like materials": "an error in a change of 29%, against a bar of 9% and 24% for predicting no change"}}, "atoms_in_the_cell": {"Sb": 54, "Se": 46}, "density_g_per_cm3": 5.446, "youngs_modulus_gpa": 20.99, "mean_coordination": 2.66, "mean_bond_length_angstrom": 2.722, "formation_energy_ev_per_atom": -0.086, "static_dielectric_constant": 32.905, "refractive_index": 4.24, "tauc_gap_ev": 0.719, "bulk_modulus_gpa": 17.053, "shear_modulus_gpa": 8.105, "electronic_dielectric_constant": 16.34, "hse06_gap_between_levels_at_gamma_ev": 0.759, "failures": [], "structure_from_the_learned_potential": {"cubic_cell_side_angstrom": 14.33, "positions_angstrom": {"Sb": [[4.663, 14.056, 13.866], [8.09, 4.888, 12.007], [10.42, 13.714, 11.127], [4.533, 8.215, 11.89], [2.387, 4.16, 6.97], [8.879, 1.062, 4.485], [10.986, 6.988, 10.871], [8.806, 1.284, 12.764], [0.681, 11.846, 7.277], [14.098, 3.178, 13.501], [14.031, 1.657, 7.34], [9.018, 11.712, 2.879], [3.7, 9.581, 9.512], [0.13, 14.191, 1.178], [10.903, 12.695, 7.372], [12.876, 8.228, 12.601], [3.689, 0.41, 3.221], [4.99, 1.634, 8.195], [4.992, 2.017, 12.181], [0.124, 0.238, 10.866], [7.723, 10.467, 7.65], [10.638, 9.388, 9.305], [7.923, 3.992, 6.958], [4.48, 8.924, 6.78], [12.446, 10.293, 1.163], [11.105, 2.992, 1.914], [3.085, 4.072, 4.159], [0.545, 7.441, 10.655], [12.372, 10.717, 11.217], [2.988, 1.766, 10.256], [6.538, 5.363, 3.469], [5.828, 9.96, 1.691], [6.546, 14.132, 5.702], [8.04, 14.28, 1.909], [8.849, 8.018, 2.82], [4.631, 12.156, 10.582], [12.455, 11.533, 5.173], [2.7, 0.98, 6.465], [5.029, 5.539, 10.992], [11.08, 1.264, 6.668], [2.333, 4.581, 10.27], [14.068, 7.072, 2.09], [11.715, 12.694, 2.612], [12.298, 5.568, 3.759], [8.314, 9.93, 11.129], [0.509, 1.938, 3.21], [2.581, 10.92, 13.928], [1.062, 7.771, 5.548], [5.866, 10.785, 12.837], [13.081, 8.627, 7.199], [10.879, 3.999, 9.252], [11.002, 7.11, 5.869], [3.338, 7.172, 1.425], [4.748, 4.473, 13.72]], "Se": [[2.47, 6.783, 7.494], [3.217, 9.594, 2.307], [11.547, 6.757, 1.51], [4.917, 1.612, 1.283], [6.655, 8.995, 3.974], [1.024, 9.753, 9.568], [5.512, 3.091, 4.358], [2.652, 13.297, 8.15], [4.13, 6.509, 4.03], [7.101, 13.151, 13.564], [0.487, 3.949, 1.566], [0.141, 13.313, 5.172], [5.544, 12.937, 3.531], [9.007, 3.488, 3.359], [7.505, 6.242, 5.714], [2.227, 12.309, 11.706], [5.421, 11.377, 6.901], [12.294, 1.605, 3.775], [10.315, 9.28, 4.545], [2.245, 8.356, 13.167], [5.266, 4.172, 7.929], [8.973, 7.294, 12.678], [1.402, 1.131, 13.469], [14.252, 11.429, 13.931], [10.334, 11.536, 12.763], [9.805, 1.598, 8.951], [14.076, 9.487, 3.031], [5.784, 7.55, 0.57], [7.076, 1.993, 10.732], [10.81, 4.066, 6.526], [13.805, 2.639, 9.788], [8.664, 5.422, 9.0], [10.32, 3.491, 12.285], [7.258, 4.147, 0.061], [12.455, 0.265, 12.51], [8.855, 9.769, 0.895], [2.26, 12.925, 1.999], [13.277, 6.515, 8.754], [10.379, 0.627, 0.799], [7.811, 12.143, 9.651], [14.202, 4.06, 6.198], [8.655, 12.578, 5.686], [2.423, 10.011, 5.603], [6.69, 8.578, 9.363], [13.235, 13.286, 8.753], [1.568, 4.881, 12.79]]}}, "structure_relaxed_by_dft": {"cubic_cell_side_angstrom": 14.6, "positions_angstrom": {"Sb": [[4.728, 14.31, 14.205], [8.256, 4.898, 12.336], [10.545, 14.057, 11.432], [4.576, 8.314, 12.191], [2.361, 4.243, 6.974], [8.602, 1.069, 4.854], [11.154, 7.016, 11.194], [8.89, 1.282, 13.176], [0.916, 12.298, 7.547], [14.436, 3.316, 13.819], [14.215, 1.619, 7.446], [9.256, 11.927, 3.2], [3.837, 9.6, 9.712], [0.009, 14.513, 0.926], [11.095, 12.901, 7.352], [13.071, 8.475, 12.788], [3.571, 0.288, 3.159], [5.33, 2.004, 8.515], [4.901, 2.041, 12.49], [0.054, 0.337, 10.994], [7.917, 10.493, 7.875], [10.775, 9.365, 9.568], [7.965, 4.233, 7.07], [4.536, 8.958, 6.925], [12.787, 10.49, 1.287], [11.141, 2.953, 1.91], [3.244, 4.283, 4.17], [0.466, 7.633, 10.803], [12.453, 10.929, 11.39], [3.074, 1.925, 10.347], [6.621, 5.911, 3.689], [6.202, 10.117, 1.618], [5.994, 14.348, 5.909], [8.191, 14.494, 2.215], [9.22, 8.118, 2.735], [4.687, 12.204, 10.772], [12.862, 11.786, 5.327], [3.422, 1.05, 6.475], [5.084, 5.608, 11.307], [11.333, 1.2, 6.689], [2.4, 4.765, 10.512], [14.42, 7.13, 2.244], [11.97, 12.894, 2.822], [12.575, 5.664, 3.928], [8.5, 10.045, 11.35], [0.414, 1.878, 3.105], [2.552, 11.145, 14.076], [1.038, 7.935, 5.627], [5.912, 10.997, 13.109], [13.409, 8.846, 7.3], [11.03, 4.055, 9.158], [11.278, 7.362, 5.943], [3.471, 7.537, 1.384], [4.789, 4.5, 14.051]], "Se": [[2.365, 6.811, 7.562], [3.523, 9.94, 2.218], [11.926, 6.779, 1.594], [5.097, 1.505, 1.442], [6.968, 8.966, 3.929], [1.17, 9.873, 9.711], [5.656, 3.442, 4.412], [2.884, 13.817, 8.305], [4.098, 6.79, 4.074], [7.082, 13.378, 13.717], [0.553, 4.015, 1.63], [0.251, 13.55, 5.346], [5.173, 12.969, 3.807], [9.066, 3.42, 3.249], [7.642, 6.564, 5.97], [2.307, 12.581, 11.83], [5.635, 11.333, 6.912], [12.517, 1.766, 3.82], [10.773, 9.421, 4.386], [2.234, 8.513, 13.366], [5.349, 4.532, 8.092], [9.255, 7.268, 13.032], [1.438, 1.268, 13.744], [14.426, 11.638, 14.129], [10.495, 11.843, 12.969], [10.067, 1.597, 8.974], [14.515, 9.622, 3.032], [5.977, 7.682, 0.569], [7.055, 2.084, 11.172], [10.875, 4.136, 6.545], [14.027, 2.676, 9.877], [8.817, 5.466, 9.205], [10.419, 3.4, 12.611], [7.287, 4.155, 0.072], [12.649, 0.37, 12.676], [9.079, 9.914, 0.912], [2.092, 13.185, 1.791], [13.536, 6.725, 8.844], [10.426, 0.54, 0.925], [7.964, 12.205, 9.848], [14.502, 3.969, 6.146], [8.934, 12.905, 5.801], [2.533, 10.106, 5.773], [6.876, 8.687, 9.57], [13.607, 13.547, 8.973], [1.7, 4.961, 13.051]]}}, "run_times": ["melt and quench on a learned NEP in LAMMPS, and an anneal on PET-MAD-S 1.6, 6 runs (100 atoms): 1,095 to 1,286 s each on 4 vCPUs (AMD EPYC).", "r²SCAN+rVV10 relaxation in VASP, 6 runs (100 atoms): 330 to 2,841 s each on 16 vCPUs (AMD EPYC, Intel Xeon).", "r²SCAN response to a field in VASP, with no result, 2 runs: 4,171 to 6,886 s each on 16 vCPUs (AMD EPYC, Intel Xeon).", "r²SCAN+rVV10 elastic constants in VASP, 6 runs (100 atoms): 810 to 1,522 s each on 16 vCPUs (AMD EPYC, Intel Xeon).", "HSE06 levels in VASP, 4 runs (100 atoms): 167 to 272 s each on 16 vCPUs (AMD EPYC, Intel Xeon).", "r²SCAN optical spectrum in VASP, 4 runs (100 atoms): 424 to 766 s each on 16 vCPUs (AMD EPYC, Intel Xeon).", "r²SCAN response to a field in VASP, 2 runs (100 atoms): 2,387 to 7,623 s each on 16 vCPUs (AMD EPYC, Intel Xeon).", "r²SCAN+rVV10 force constants in VASP, 2 runs (100 atoms): 392 to 606 s each on 16 vCPUs (AMD EPYC)."]}